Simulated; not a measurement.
{"formula": "RhRuTaO6", "space_group": "P4_2nm", "property": "refractive index and optical absorption", "method": {"name": "r²SCAN by independent particles, moved to HSE06's gap, without excitons, local fields, phonons or spin–orbit coupling", "program": "dft", "known_error": "We have no test on magnets, and in our tests on 54 other crystals with direct gaps over 1.2 eV, it missed the refractive index measured below the gap by 3% on average."}, "notes": ["Spin–orbit coupling, which is left out, may change the gap and this spectrum.", "The onsets share the error of HSE06's gap. In our one test on a magnet of a 4d or 5d metal HSE06's gap was about 2 eV wider than the measured one, and in 44 magnetic insulators of 3d metals it missed by 0.7 eV on average.", "The remaining notes are on the crystal's structure and ground state.", "The magnetic orders were compared without spin–orbit coupling, which is strong on Ru, and can change which is lowest.", "r²SCAN can choose the wrong magnetic order, or give one to a crystal that really has none."], "caution": "Some of these results are doubtful; see the notes after them.", "structure": {"cell": {"a": 4.651, "c": 9.143}, "sites": [["Rh", "2a", 0, 0, 0], ["Ru", "2a", 0, 0, 0.3379], ["Ta", "2a", 0, 0, 0.6671], ["O", "4c", 0.1949, 0.1949, 0.1704], ["O", "4c", 0.1977, 0.1977, 0.5067], ["O", "4c", 0.202, 0.202, 0.83]], "relaxed_in": "r²SCAN", "starting_structure": "a calculated one from the Alexandria database"}, "values": {"refractive_index_at_long_wavelengths": 3.05, "electronic_permittivity": 9.32, "refractive_index_at_589_nm": 3.59, "refractive_index_at_589_nm_by_polarisation": {"across c": 3.9, "along c": 2.88}, "birefringence_at_long_wavelengths": 0.105, "birefringence_at_589_nm": 1.016, "abbe_number": null, "onset_of_direct_absorption_at_1_per_μm_eV": 1.86, "onset_above_band_gap_eV": 0.07, "onset_of_direct_absorption_at_10_per_μm_eV": 1.88, "direct_absorption_at_589_nm_per_μm": 41, "efficiency_of_an_ideal_solar_cell_0.5_μm_thick_by_direct_absorption_percent": 24.7}, "ground_state": {"method": "r²SCAN", "program": "dft", "energy_above_hull_meV_per_atom": 25, "magnetic_order": "antiferromagnetic"}, "notes_on_the_results": {"notes": ["Every transition is moved up by 1.29 eV, which makes the least direct gap 1.86 eV, as in HSE06. The band gap in HSE06 is 1.78 eV, and without phonons nothing is absorbed between the two.", "The transition across r²SCAN's least direct gap is forbidden or nearly so: its Kane energy 2|p|²/m is under 0.01 eV. No transition at that point up to 3.0 eV higher has a mean Kane energy of 1 eV. But absorption is strong just above that gap, so the transition across the least direct gap doesn't describe the edge.", "Up to 9 eV, the mean ε₂, smoothed by 0.1 eV, has peaks of 11 at 2.1 eV, 6.9 at 4.4 eV, 6.4 at 5.3 eV and 8.2 at 7.6 eV.", "Light of 589 nm lies above the direct gap, so the index there is the real part of a complex one, which we haven't tested and which can change fast with the wavelength. The mean index doesn't rise from 656 nm to 486, where it is 4.60 and 2.79, so it has no Abbe number.", "Sunlight (AM1.5G) offers 20.1 mA/cm² above the band gap of 1.78 eV, of which a film 500 nm thick on a mirror, with no reflection at its front, absorbs 18.1 by direct transitions. With only the radiative loss of a perfect absorber with that gap, a film's efficiency would be 24.7%. That is as uncertain as the absorption near the edge.", "The shift exceeds the gap that it corrects, so the strength of the absorption near the edge is uncertain. Where that absorption is strong, the index is uncertain too, even at long wavelengths. In a magnet one shift for all transitions is crude, and those within an ion's own shell, which colour many such crystals, are missing.", "HSE06 can hold up moments and open a false gap in a compound of a 4d or 5d metal that is really a metal, as many ruthenates and molybdates are.", "The remaining notes are on the crystal's structure and ground state.", "Without a U, the gap in r²SCAN of a compound with moments on an open d shell can be several times too narrow."]}, "run_times": {"this_property": ["HSE06 single point with band energies (36 atoms, 32 k-points, bands at 5 k-points, spin-polarised): 98 s on 32 vCPUs (Intel Xeon).", "r²SCAN single point with independent-particle optics (36 atoms, 243 k-points, 317 bands, k·p interpolation between the k-points, spin-polarised): 3.4 min on 16 vCPUs (AMD EPYC).", "r²SCAN single point with independent-particle optics (36 atoms, 243 k-points, 1 k-point for the optics, 104 empty bands, spin-polarised): 54 s on 16 vCPUs (AMD EPYC).", "Together these used 2.0 vCPU-hours."]}}